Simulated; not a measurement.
{"formula": "RbLaHgTe3", "space_group": "Cmcm", "property": "refractive index and optical absorption", "method": {"name": "r²SCAN+rVV10 by independent particles, moved to HSE06's gap, without excitons, local fields, phonons or spin–orbit coupling", "program": "dft", "known_error": "In our tests on 54 crystals with direct gaps over 1.2 eV, it missed the refractive index measured below the gap by 3% on average, while Abbe numbers were about a quarter too high, and absorption near the edge was often only half the measured."}, "notes": ["The onsets share the error of HSE06's gap. In our tests on 150 semiconductors to which it gave 1 to 4 eV, HSE06 missed the measured gap by 0.3 eV on average, and was up to about 1 eV too narrow in ionic ones.", "The remaining notes are on the crystal's structure and ground state.", "The gap in r²SCAN+rVV10 is typically 20 to 30% too narrow, by our tests.", "With spin–orbit coupling a gap in r²SCAN+rVV10 is usually too narrow, so it needn't be nearer the real one than the gap without."], "caution": "Some of these results are doubtful; see the notes after them.", "values": {"refractive_index_at_long_wavelengths": 2.67, "electronic_permittivity": 7.12, "refractive_index_at_589_nm": 3.1, "refractive_index_at_589_nm_by_polarisation": {"along a": 3.1, "along b": 2.96, "along c": 3.22}, "birefringence_at_long_wavelengths": 0.161, "birefringence_at_589_nm": 0.264, "abbe_number": null, "onset_of_direct_absorption_at_1_per_μm_eV": 1.91, "onset_above_band_gap_eV": 0.15, "onset_of_direct_absorption_at_10_per_μm_eV": 2.74, "direct_absorption_at_589_nm_per_μm": 3.1, "efficiency_of_an_ideal_solar_cell_0.5_μm_thick_by_direct_absorption_percent": 23.7}, "structure": {"cell": {"a": 4.621, "b": 15.892, "c": 12.085}, "sites": [["Rb", "4c", 0, 0.2482, 0.25], ["La", "4a", 0, 0, 0], ["Hg", "4c", 0, 0.5401, 0.25], ["Te", "4c", 0, 0.9266, 0.25], ["Te", "8f", 0, 0.3636, 0.5555]], "relaxed_in": "r²SCAN+rVV10", "starting_structure": "a calculated one from the Alexandria database"}, "ground_state": {"method": "r²SCAN+rVV10", "program": "dft", "energy_above_hull_meV_per_atom": 0, "magnetic_order": "none"}, "notes_on_the_results": {"notes": ["Every transition is moved up by 0.39 eV, which makes the least direct gap 1.75 eV, as in HSE06. That is also its band gap.", "The transition across r²SCAN+rVV10's least direct gap, at Γ, is allowed: its Kane energy 2|p|²/m is 1.32 eV, as a mean over polarisations (3.9 along a, 0.00 along b and 0.00 along c).", "Some polarisation reaches 1 per μm at 1.79 eV, and at 1.98 eV all of them do, a spread of 0.19 eV. By axis, it is first reached at 1.79 eV along a, 1.92 eV along b and 1.98 eV along c.", "Up to 9 eV, the mean ε₂, smoothed by 0.1 eV, has peaks of 11 at 3.8 eV, 7.8 at 5.3 eV and 7.3 at 6.4 eV.", "Light of 589 nm lies above the direct gap, so the index there is the real part of a complex one, which we haven't tested and which can change fast with the wavelength. The mean index rises by 0.2229 from 656 to 486 nm, for an Abbe number of 9.4, which doesn't count, since the crystal absorbs at or near those wavelengths.", "Sunlight (AM1.5G) offers 20.9 mA/cm² above the band gap of 1.75 eV, of which a film 500 nm thick on a mirror, with no reflection at its front, absorbs 17.7. With only the radiative loss of a perfect absorber with that gap, a film's efficiency would be 23.7%.", "If p, d or f levels of Hg and Te form a band edge, spin–orbit coupling mixes them, which can shrink the spread between polarisations. r²SCAN+rVV10 misplaces the f levels of La, so the transitions from or to them are unreliable.", "Spin–orbit coupling, which is left out, narrows the least direct gap by 0.24 eV, and may move the onsets by as much. The absorption at 589 nm could then be much stronger."]}, "run_times": {"this_property": ["HSE06 single point (12 atoms, 48 k-points): 34 s on 32 vCPUs (Intel Xeon).", "r²SCAN+rVV10 single point with independent-particle optics (12 atoms, 48 k-points, 24-point k-mesh for the optics, 187 bands, k·p interpolation between the k-points): 2.3 min on 4 vCPUs (Intel Xeon).", "r²SCAN+rVV10 single point with independent-particle optics (12 atoms, 48 k-points, 1 k-point for the optics, 45 empty bands): 63 s on 4 vCPUs (Intel Xeon).", "Together these used 32 vCPU-minutes."]}}